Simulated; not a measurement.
{"formula": "NiP2", "space_group": "C2/c", "property": "surface energy and band edges", "of": {"face": "(0 0 1)", "termination": "P, with Ni at 0.81 Å beneath it as cut"}, "method": {"name": "r²SCAN on a slab, with HSE06 for the band edges that are marked so", "program": "dft", "known_error": "In our tests on ten faces, ionisation energies were on average 0.4 eV off in HSE06 and 0.8 in r²SCAN, and up to 1.1 and 1.7 too low (MgO), and seven faces' affinities 0.3 and 0.4 eV off on average, and up to 0.9 and 1.2; the surface energy is untested."}, "notes": ["The slab has no spin, so any moment that Ni would take up at the face is left out.", "The band edges given are the crystal's own.", "Broken P–P bonds may be left dangling, and a face that rebonds can have a far lower energy and other band edges.", "The surface stress is rough: in our test on one face of a metal, it went from 0.8 to 1.9 N/m with the mesh and the thickness.", "The cut breaks 11.1 Ni–P (2.19 Å) and 5.5 P–P (2.23 Å) bonds per nm², for the two new faces together.", "The slab is bare and stoichiometric. A learned potential (PET-OMat) chose its cut and starting positions, from which r²SCAN relaxed it, with its middle held. A reconstruction may have been missed.", "The remaining notes are on the crystal's structure and ground state.", "A real form can lie above another if it is made at high pressure or temperature. DFT can also misrank two forms, as r²SCAN puts rutile above anatase, and hcp Co above bcc."], "caution": "Some of these results are doubtful; see the notes after them.", "structure": {"cell": {"a": 6.472, "b": 5.574, "c": 5.596, "beta": 119.16}, "sites": [["Ni", "4c", 0.25, 0.25, 0], ["P", "8f", 0.1953, 0.115, 0.3332]], "relaxed_in": "r²SCAN", "starting_structure": "a measured one from the Crystallography Open Database", "slab": {"atoms": 30, "thickness_A": 24.4, "surface_cell": {"a": 4.27, "b": 4.27, "gamma": 98.5}}}, "values": {"surface_energy_J_per_m2": 1.89, "ionisation_energy_eV": 5.45, "electron_affinity_eV": 4.96, "ionisation_energy_hse06_eV": 5.89, "electron_affinity_hse06_eV": 4.68, "work_function_eV": 5.19, "gap_at_face_eV": 0.0, "tensile_surface_stress_averaged_over_directions_N_per_m": 3.2, "outer_atoms_move_out_from_slab_middle_A": {"P": -0.17}}, "ground_state": {"method": "r²SCAN", "program": "dft", "energy_above_hull_meV_per_atom": 20, "magnetic_order": "none"}, "notes_on_the_results": {"notes": ["The face has states of its own at the Fermi level. Moments or a larger reconstruction could open a gap and lower the energy.", "HSE06 was run on a mesh that is coarse for a slab with no gap, so its band edges are less sure.", "The remaining notes are on the crystal's structure and ground state.", "The crystal lies 20 meV per atom above another structure of this formula, one built by analogy with a form of CoP₂, in space group Pnnm.", "In r²SCAN, a gap as narrow as this crystal's is often half the real one, or less."]}, "run_times": {"this_property": ["The learned potential PET-OMat, first guess at the structure, which DFT may not use (6 atoms): 9 s on 4 vCPUs (AMD EPYC).", "The learned potential PET-OMat, screening and relaxations of candidate slabs, 3 runs (at most 128 atoms): from 29 s (1 face) to 3.9 min (14 faces) on 16 vCPUs (AMD EPYC), summing to 4.9 min.", "r²SCAN relaxation in a fixed cell (30 atoms, 16 k-points, cell with vacuum, 6 steps): 3 s on one H100 GPU.", "r²SCAN relaxation in a fixed cell (30 atoms, 49 k-points, cell with vacuum, 3 steps): 46 s on 4 vCPUs (AMD EPYC 9R45).", "r²SCAN relaxation in a fixed cell, 7 runs (cell with vacuum): from 12 s (18 atoms, 81 k-points, 5 steps) to 89 s (42 atoms, 49 k-points, 5 steps) on 16 vCPUs, summing to 4.4 min.", "r²SCAN single point, 4 runs (cell with vacuum): from 30 s (18 atoms, 25 k-points) to 77 s (30 atoms, 100 k-points) on 4 vCPUs (Intel Xeon), summing to 3.6 min.", "r²SCAN single point, 8 runs: from 9 s (6 atoms, 2,100 k-points) to 36 s (42 atoms, 100 k-points, cell with vacuum) on 16 vCPUs, summing to 2.9 min.", "HSE06 single point with band energies, 2 runs (6 atoms, 175 k-points): 13 s (bands at 8 k-points) and 20 s (bands at 1 k-point) on 16 vCPUs.", "r²SCAN single point with band energies, 2 runs (6 atoms, bands at 1 k-point): 6 s (175 k-points) and 7 s (216 k-points) on 4 vCPUs (Intel Xeon).", "HSE06 single point, 3 runs (cell with vacuum): from 36 s (18 atoms, 25 k-points) to 1.8 min (30 atoms, 16 k-points) on 16 vCPUs, summing to 3.2 min.", "Together these used 4.6 vCPU-hours and 3 s of an H100.", "These runs were for 3 cuts of its faces together."]}}